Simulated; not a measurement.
{"formula": "Ca6MgAg2", "space_group": "Immm", "property": "electric field gradients and quadrupole couplings", "method": {"name": "r²SCAN", "program": "dft", "known_error": "In our tests on 74 crystals, 83 quadrupole couplings of various elements lay typically 10% from the measured ones, and within 25% four times in five, though small ones can be far off."}, "notes": ["The gradients are for atoms at rest. Vzz is the tensor's principal value of largest size. A coupling is the size of eQVzz/h, for the isotope's tabulated quadrupole moment Q (Stone, IAEA, INDC(NDS)-0833, 2021). A site's number counts its element's sites in the structure's order."], "caution": "Some of these results are doubtful; see the notes after them.", "values": {"sites": {"Ca1": {"Vzz_1e21_V_per_m2": 1.43, "asymmetry": 0.74, "isotope": "43Ca", "quadrupole_coupling_size_MHz": 1.41, "highest_NQR_line_MHz": 0.285}, "Ca2": {"Vzz_1e21_V_per_m2": -1.06, "asymmetry": 0.06, "isotope": "43Ca", "quadrupole_coupling_size_MHz": 1.05, "highest_NQR_line_MHz": 0.224}, "Ca3": {"Vzz_1e21_V_per_m2": -1.64, "asymmetry": 0.07, "isotope": "43Ca", "quadrupole_coupling_size_MHz": 1.62, "highest_NQR_line_MHz": 0.347}, "Mg1": {"Vzz_1e21_V_per_m2": -0.39, "asymmetry": 0.36, "Vzz_axis": "along b (towards a neighbouring Ag)", "isotope": "25Mg", "quadrupole_coupling_size_MHz": 1.86, "highest_NQR_line_MHz": 0.546}, "Mg2": {"Vzz_1e21_V_per_m2": 0.28, "asymmetry": 0.6, "Vzz_axis": "along b", "isotope": "25Mg", "quadrupole_coupling_size_MHz": 1.36, "highest_NQR_line_MHz": 0.384}, "Ag1": {"Vzz_1e21_V_per_m2": 3.4, "asymmetry": 0.91}, "Ag2": {"Vzz_1e21_V_per_m2": 4.27, "asymmetry": 0.44}}}, "structure": {"cell": {"a": 10.03, "b": 10.264, "c": 11.516}, "sites": [["Ca", "8l", 0, 0.1945, 0.2447], ["Ca", "8m", 0.311, 0, 0.3358], ["Ca", "8n", 0.2915, 0.1834, 0], ["Mg", "2a", 0, 0, 0], ["Mg", "2c", 0.5, 0.5, 0], ["Ag", "4g", 0, 0.314, 0], ["Ag", "4j", 0.5, 0, 0.1261]], "relaxed_in": "r²SCAN", "starting_structure": "a calculated one from the Alexandria database"}, "ground_state": {"method": "r²SCAN", "program": "dft", "energy_above_hull_meV_per_atom": 10, "magnetic_order": "none"}, "notes_on_the_results": {"notes": ["At Mg1, a coarser mesh of k-points changes the gradient by 7%.", "At Mg2, a coarser mesh of k-points changes the gradient by 7%.", "At Ca1, Ca2, Ca3, Ag1 and Ag2, a coarser mesh of k-points may change the gradient by up to a quarter, or by 0.04 × 10²¹ V/m² where it is small.", "Where the asymmetry is near 1, Vzz's sign and axis say little."]}, "run_times": {"this_property": ["r²SCAN single point with electric field gradients, 2 runs (18 atoms): 16 s (192 k-points) and 28 s (7×7×7 k-mesh) on 16 vCPUs (AMD EPYC)."]}}